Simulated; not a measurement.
{"formula": "Li4NiTaO6", "space_group": "C2", "property": "refractive index and optical absorption", "method": {"name": "r²SCAN+U by independent particles, moved to HSE06's gap, without excitons, local fields, phonons or spin–orbit coupling", "program": "dft", "known_error": "We have no test on magnets, and in our tests on 54 other crystals with direct gaps over 1.2 eV, it missed the refractive index measured below the gap by 3% on average."}, "notes": ["The onsets share the error of HSE06's gap. In our tests on 44 magnetic insulators of 3d metals, HSE06 missed the measured gap, mostly an edge of absorption, by 0.7 eV on average, and was usually too wide.", "The remaining notes are on the crystal's structure and ground state.", "In our tests on oxides, the gap in r²SCAN with a U missed measured ones by 0.5 eV on average, and was about as often too wide as too narrow.", "r²SCAN+U can choose the wrong magnetic order, or give one to a crystal that really has none."], "caution": "Some of these results are doubtful; see the notes after them.", "structure": {"cell": {"a": 5.017, "b": 8.864, "c": 5.058, "beta": 107.99}, "sites": [["Li", "2a", 0, 0, 0], ["Li", "2a", 0, 0.317, 0], ["Li", "2a", 0, 0.6822, 0], ["Li", "2b", 0, 0.1672, 0.5], ["Ni", "2b", 0, 0.8337, 0.5], ["Ta", "2b", 0, 0.5053, 0.5], ["O", "4c", 0.2311, 0.6615, 0.7384], ["O", "4c", 0.2405, 0.8404, 0.2793], ["O", "4c", 0.2432, 0.487, 0.2623]], "relaxed_in": "r²SCAN+U (U = 2.4 eV on Ni)", "starting_structure": "a calculated one from the Open Quantum Materials Database"}, "values": {"refractive_index_at_long_wavelengths": 2.1, "electronic_permittivity": 4.41, "refractive_index_at_589_nm": 2.23, "refractive_index_at_589_nm_by_polarisation": {"at 37° from c": 2.11, "along b": 2.19, "at 19° from a": 2.4}, "birefringence_at_long_wavelengths": 0.241, "birefringence_at_589_nm": 0.294, "abbe_number": null, "onset_of_direct_absorption_at_1_per_μm_eV": 2.44, "onset_above_band_gap_eV": 0.25, "onset_of_direct_absorption_at_10_per_μm_eV": 3.24, "direct_absorption_at_589_nm_per_μm": 0, "efficiency_of_an_ideal_solar_cell_0.5_μm_thick_by_direct_absorption_percent": 6.4}, "ground_state": {"method": "r²SCAN+U", "program": "dft", "energy_above_hull_meV_per_atom": 31, "magnetic_order": "antiferromagnetic", "kind_of_order_is_decided_in_this_method": false}, "notes_on_the_results": {"notes": ["Every transition is moved up by 1.44 eV, which makes the least direct gap 2.44 eV, as in HSE06. The band gap in HSE06 is 2.19 eV, and without phonons nothing is absorbed between the two.", "The transition across r²SCAN+U's least direct gap is forbidden or nearly so: its Kane energy 2|p|²/m is under 0.01 eV. No transition at that point up to 3.0 eV higher has a mean Kane energy of 1 eV.", "The polarisations' onsets lie close together: their spread, from where one reaches 1 per μm to where all do, is 0.03 eV.", "Up to 9 eV, the mean ε₂, smoothed by 0.1 eV, has peaks of 0.87 at 2.6 eV, 3.9 at 3.5 eV, 2.5 at 6.3 eV and 4.4 at 7.4 eV.", "The mean index rises by 0.1390 from 656 to 486 nm, for an Abbe number of 8.9, which doesn't count, since the crystal absorbs at or near those wavelengths.", "Sunlight (AM1.5G) offers 10.8 mA/cm² above the band gap of 2.19 eV, of which a film 500 nm thick on a mirror, with no reflection at its front, absorbs 3.7 by direct transitions. With only the radiative loss of a perfect absorber with that gap, a film's efficiency would be 6.4%. That is as uncertain as the absorption near the edge.", "The shift exceeds the gap that it corrects, so the strength of the absorption near the edge is uncertain. Where that absorption is strong, the index is uncertain too, even at long wavelengths. In a magnet one shift for all transitions is crude, and those within an ion's own shell, which colour many such crystals, are missing.", "The remaining notes are on the crystal's structure and ground state.", "The magnetic order is undecided, since the lowest states are too close to rank with confidence.", "The gap depends on the order: in r²SCAN+U and on the same k-points, another state, with a net moment of 1.0 μB per formula unit, has a gap that is 0.17 eV narrower."]}, "run_times": {"this_property": ["HSE06 single point with band energies (24 atoms, 32 k-points, bands at 1 k-point, spin-polarised): 73 s on 16 vCPUs (Intel Xeon).", "r²SCAN+U single point with independent-particle optics (24 atoms, 256 k-points, 154 bands, k·p interpolation between the k-points, spin-polarised): 58 s on 16 vCPUs (AMD EPYC).", "r²SCAN+U single point with independent-particle optics (24 atoms, 256 k-points, 1 k-point for the optics, 49 empty bands, spin-polarised): 31 s on 16 vCPUs (AMD EPYC).", "Together these used 43 vCPU-minutes."]}}